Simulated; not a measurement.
{"formula": "Sr2Hg(BO3)2", "space_group": "C2/m", "property": "relaxed structure and formation energy", "method": {"name": "r²SCAN", "program": "dft", "known_error": "On oxides and halides in our tests, it missed measured formation enthalpies by 0.07 eV per atom and volumes by 1% on average. Its competing phases and elements may have used any of our builds. Put on one zero, their energies agreed within 0.13 meV per atom in nine of ten, but about one magnetic run in fifty ended in another state."}, "notes": ["The values with spin–orbit coupling rest on a further run, with no atom moved. All the others leave it out.", "The hull is built from a list of measured and predicted phases of these elements, in the same method. Most of those were relaxed by a learned potential and then loosely by DFT, which in a few left the potential's cell as it was.", "A label such as O1 counts that element's sites, in the structure's order.", "Our list of phases has no other structure of this formula, so none was compared.", "The gap in r²SCAN is typically 20 to 30% too narrow, by our tests."], "values": {"formation_energy_eV_per_atom": -2.506, "energy_above_hull_meV_per_atom": 46, "cohesive_energy_eV_per_atom": 5.55, "band_gap_eV": 1.92, "gap_is_direct": false, "least_direct_gap_eV": 2.0, "density_g_per_cm3": 5.83, "volume_Å3_per_atom": 12.77, "magnetic_order": "none", "formation_energy_with_spin_orbit_eV_per_atom": -2.503, "band_gap_with_spin_orbit_eV": 1.89, "least_direct_gap_with_spin_orbit_eV": 1.96, "dimensions_of_bonding": 3, "is_polar": false, "nearest_neighbours_Å": {"B–O": 1.35, "Hg–O": 2.28, "Sr–O": 2.6}, "neighbours": {"Sr": "9 O at 2.60 to 2.82 Å", "Hg": "6 O (4 at 2.28 and 2 at 2.66 Å)", "B": "3 O (1 at 1.35 and 2 at 1.40 Å)", "O1": "1 B at 1.35 Å, 3 Sr (1 at 2.60 and 2 at 2.79 Å) and 1 Hg at 2.66 Å", "O2": "1 B at 1.40 Å, 1 Hg at 2.28 Å (B–O–Hg 115°) and 3 Sr (1 at 2.61, 1 at 2.63 and 1 at 2.82 Å)"}, "shortest_distances_of_other_pairs_Å": {"Sr–B": 3.03, "Sr–Hg": 3.3, "Sr–Sr": 3.52}, "lowest_mixture_of_other_formulas": [{"formula": "Sr3(BO3)2", "space_group": "R-3c", "share_of_atoms": 0.5, "formation_energy_eV_per_atom": -3.097, "structure_is_from": "the Materials Project"}, {"formula": "SrB2O4", "space_group": "P2_1/c", "share_of_atoms": 0.318, "formation_energy_eV_per_atom": -2.923, "structure_is_by_analogy": true}, {"formula": "HgO", "space_group": "Pnma", "share_of_atoms": 0.182, "formation_energy_eV_per_atom": -0.403, "structure_is_from": "the Materials Project"}], "energy_above_that_mixture_meV_per_atom": 46}, "structure": {"cell": {"a": 9.571, "b": 5.174, "c": 6.366, "beta": 116.96}, "sites": [["Sr", "4i", 0.2017, 0, 0.6943], ["Hg", "2a", 0, 0, 0], ["B", "4i", 0.4674, 0, 0.254], ["O", "4i", 0.3086, 0, 0.1495], ["O", "8j", 0.0545, 0.2717, 0.3093]], "relaxed_in": "r²SCAN", "before_relaxation": {"source": "a guess, made by putting other elements into a structure that a learned potential had relaxed, and scaling its cell", "space_group": "C2/m", "cell": {"a": 9.256, "b": 5.163, "c": 6.335, "beta": 118.45}, "sites": [["Sr", "4i", 0.2042, 0, 0.6912], ["Hg", "2a", 0, 0, 0], ["B", "4i", 0.4558, 0, 0.2488], ["O", "4i", 0.2905, 0, 0.1473], ["O", "8j", 0.0442, 0.2732, 0.2993]]}}, "notes_on_the_results": {"notes": ["DFT reaches this structure both by itself and after a learned potential has taken the relaxation's first steps. No distortion of lower symmetry was looked for, except any that an order of spins or orbitals brings, so the crystal may be unstable against one.", "Through its 9 O, Sr shares faces with 1 Sr and 1 Hg, edges with 4 Sr, 3 Hg and 3 B, and corners with 6 Sr and 3 B. Through its 6 O, Hg shares faces with 2 Sr, edges with 6 Sr, and corners with 6 B. Through its 3 O, B shares edges with 3 Sr, and corners with 3 Sr and 3 Hg.", "The formation energy is relative to fcc Sr (ferromagnetic in r²SCAN, unlike the real metal; the moments lower that metal by about 8 meV per Sr atom), solid Hg, α-rhombohedral B and O₂ molecules.", "The SrB₂O₄ in the mixture lies 7 meV per atom below a measured form, which is in space group Pbcn (COD 2004652).", "No moments survive from a start with parallel spins.", "The band gap is indirect, from the zone-boundary point k = (1, 0, 0) to Γ. The least direct gap lies at Γ. Here k is in the reciprocal axes of the conventional cell."]}, "run_times": {"relaxation_and_ground_state": ["The learned potential PET-MAD, first guess at the structure, which DFT may not use (11 atoms): 12 s on 4 vCPUs (Intel Xeon).", "r²SCAN single point, 4 runs (11 atoms): from 6 s (45 k-points) to 14 s (60 k-points, spin-polarised) on 4 vCPUs (Intel Xeon), summing to 45 s.", "r²SCAN relaxation, 2 runs (11 atoms, 6 steps): 10 s (60 k-points) and 10 s (48 k-points) on 4 vCPUs (Intel Xeon).", "r²SCAN single point with band energies, 2 runs (11 atoms, 60 k-points): 11 s (bands at 10 k-points) and 25 s (bands at 114 k-points) on 4 vCPUs (Intel Xeon).", "r²SCAN+SOC single point with band energies (11 atoms, 45 k-points, bands at 12 k-points): 8 s on 16 vCPUs (Intel Xeon).", "Together these used 9.7 vCPU-minutes."]}}